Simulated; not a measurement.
{"formula": "C16H14Br2N2", "space_group": "P2_1/c", "property": "orbital make-up of the electronic states", "method": {"name": "r²SCAN+rVV10, with Löwdin's projections of the states", "program": "our DFT code", "known_error": "In our tests on 61 crystals, our DFT code and VASP agreed within 0.05 eV on a centre and 1 point on a share nine times in ten, but another choice of orbitals often changes a share by 10 to 60% of itself, and typically moves a centre by 0.1 eV, or by 0.3 for an early metal's d and 0.7 for a metal's p."}, "notes": ["Our DFT code projects the states on free atoms' orbitals, made orthogonal by Löwdin's method, and our own script averages over energy, so counts and shares are approximate.", "A shell's centre is the mean energy of the middle 80% of its filled states, over all its element's atoms, and its marks are the means around their 10% and 90% points. Its count includes its share of the bonds, so a formally empty shell has one too.", "What a shell has below the lowest energy that is counted, as in the 2s bands of N, O and F, is left out, so its count can be short.", "Energies are from the valence-band top, and states are counted down to −12 eV. A shell may have gaps between its marks, so its centre is a mean and needn't be a level. Weight in a distant band can pull a mark far out, and the centre too.", "The shares of the highest filled and the lowest empty state are means over any states that are degenerate with them. Those within 0.3 eV can differ, since a flatter band nearby can outweigh that state.", "The rest of the states lies in shells that aren't named, such as most elements' outer s, or in no orbital, as between the atoms.", "These states are calculated without spin–orbit coupling, which would split Br 4p.", "The remaining notes are on the crystal's structure and ground state.", "In a crystal of molecules, the gap in r²SCAN+rVV10 was typically 35 to 45% narrower than by G₀W₀ in our tests."], "values": {"filled_shells": {"C 2p": {"electrons_per_atom": 2.8, "centre_eV": -4.78, "lower_mark_eV": -9.3, "upper_mark_eV": -1.1}, "H 1s": {"electrons_per_atom": 0.7, "centre_eV": -5.53, "lower_mark_eV": -9.7, "upper_mark_eV": -1.9}, "N 2p": {"electrons_per_atom": 3.6, "centre_eV": -2.86, "lower_mark_eV": -8.1, "upper_mark_eV": -0.4}, "Br 4p": {"electrons_per_atom": 5.0, "centre_eV": -2.42, "lower_mark_eV": -5.6, "upper_mark_eV": -1.0}}, "shares_within_0.3_eV_of_the_valence_band_top_percent": {"C 2p": 58, "N 2p": 19, "Br 4p": 18, "H 1s": 4, "the rest": 2}, "shares_within_0.3_eV_of_the_conduction_band_bottom_percent": {"C 2p": 69, "N 2p": 21, "Br 4p": 2, "H 1s": 2, "the rest": 5}, "shares_of_the_highest_filled_state_percent": {"C 2p": 59, "Br 4p": 19, "N 2p": 18, "H 1s": 4, "the rest": 1}, "shares_of_the_lowest_empty_state_percent": {"C 2p": 69, "N 2p": 21, "Br 4p": 2, "H 1s": 2, "the rest": 6}}, "structure": {"cell": {"a": 13.656, "b": 7.329, "c": 7.119, "beta": 96.64}, "sites": [["C", "4e", 0.0265, 0.0804, 0.4602], ["C", "4e", 0.1612, 0.0689, 0.2898], ["C", "4e", 0.1709, 0.5435, 0.4587], ["C", "4e", 0.2152, 0.0338, 0.1276], ["C", "4e", 0.2259, 0.5757, 0.3101], ["C", "4e", 0.3143, 0.0849, 0.1411], ["C", "4e", 0.3248, 0.5255, 0.3294], ["C", "4e", 0.3694, 0.0583, 0.9918], ["H", "4e", 0.0275, 0.6875, 0.0843], ["H", "4e", 0.0797, 0.1395, 0.5712], ["H", "4e", 0.0928, 0.5754, 0.4433], ["H", "4e", 0.2039, 0.1388, 0.4094], ["H", "4e", 0.193, 0.6392, 0.1806], ["H", "4e", 0.3486, 0.1471, 0.2703], ["H", "4e", 0.4454, 0.1024, 1.0024], ["N", "4e", 0.0713, 0.026, 0.2942], ["Br", "4e", 0.4016, 0.5724, 0.1284]], "relaxed_in": "r²SCAN+rVV10", "starting_structure": "a measured one from the Crystallography Open Database"}, "ground_state": {"method": "r²SCAN+rVV10", "program": "our DFT code", "energy_above_hull_meV_per_atom": 291, "magnetic_order": "none"}, "run_times": {"this_property": ["Our DFT code, r²SCAN+rVV10 single point with density of states (68 atoms, 48 k-points, 256-point k-mesh for the density of states): 1.7 min on 16 vCPUs (AMD EPYC)."]}}